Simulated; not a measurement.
{"material": "monolayer InSe on Pb(111)", "family": "contacts to monolayer semiconductors", "design": {"channel": "InSe", "contact": "Pb", "face": null}, "system": "monolayer InSe on Pb(111)", "channel": "InSe", "contact": "Pb", "contact_structure": "fcc", "contact_face": "(111)", "method": "One unstrained sheet on a slab of the contact, relaxed in r²SCAN+rVV10 by our DFT code, with 0.1 eV of Gaussian smearing, from a structure that the learned potential PET-MAD had chosen and relaxed. The free sheet's HSE06 band edges, with spin–orbit shifts from r²SCAN in VASP, are placed by the electrostatic potential at the sheet's innermost atoms. The values are the cells' weighted mean.", "check_against_measurements": {"summary": "Against published spectra of 18 monolayers on clean conductors (such as those of Bruix et al.), hole barriers were 0.20 eV off (root mean square, and 0.64 at worst), and the change from one channel to another 0.13 eV off, while three monolayer transistors' electron barriers (Xing et al. and Liu et al.) were 0.16 to 0.63 eV under the calculated ones. The change from one contact to another is much less sure: in those spectra it was 0.23 eV off, no better than predicting no change (0.20), and in devices, mostly of thicker flakes that were calculated as one sheet, it was 0.34 eV off against 0.42, a gain that rests on one laboratory's series, with only 5 of 14 large calculated changes measured at half their size or more. One more measured contact gave no result, as its relaxation didn't settle. A later comparison, with one spectrum each of MoSSe, WSSe, PtTe₂, phosphorene, arsenene and PbI₂ (such as that of Sakano et al.), was worse: their hole barriers were 0.38 eV off (0.73 for phosphorene), and a change of channel 0.41 eV, against 0.73 for predicting none. Beyond those, only the dichalcogenides of Mo and W, PtSe₂, InSe and GaSe were compared. The other properties, the metallic compounds and most of the other contacts weren't.", "properties": {"electron barrier": {"bar": "missed, with an error of 0.23 eV in a change of contact in spectra, against 0.20 for predicting no change, though it met the bar in devices and, over all the spectra, for a change of channel", "least_change_taken_as_resolved": "0.45 eV"}, "hole barrier": {"bar": "missed, with an error of 0.23 eV in a change of contact in spectra, against 0.20 for predicting no change, though it met the bar in devices and, over all the spectra, for a change of channel", "least_change_taken_as_resolved": "0.45 eV"}}, "failed": {"a barrier's change between two contacts, against spectra": "an error in a change of 0.23 eV, against a bar of 0.40 and 0.20 for predicting no change, though it beat that against devices"}}, "limits": "This is an ideal, clean and static contact to an undoped sheet, unlike a metal that is evaporated straight onto one. The free sheet's edges are moved rigidly, which leaves out the contact's screening of the gap and the mixing of their states. Barriers read from transistors can be far lower. Only pure Fe, Co and Ni have spin, and no charge density wave is looked for, though a contact's free top layer can relax into one. The sheet can shift one thin slab's work function by up to about 0.3 eV.", "definitions": "The electron barrier is the sheet's conduction edge less the Fermi level, and the hole barrier the Fermi level less its valence edge. The spacing is between the two facing planes of atoms. The work of separation parts the two without letting either relax.", "free_sheet": {"structure": "GaSe type", "lattice_A": [4.007, 4.007], "ionisation_energy_eV": 6.473, "electron_affinity_eV": 4.061}, "values": {"electron_barrier_eV": 0.076, "hole_barrier_eV": 2.336, "work_function_of_slab_underside_eV": 3.791, "vacuum_level_change_on_adding_sheet_eV": 0.388, "rigid_work_of_separation_J_per_m2": 0.352, "spacing_between_outer_planes_A": 3.324}, "cells": [{"contact_thickness": "4 planes", "contact_strains": [-0.0093, -0.0093], "area_A2": 41.72, "weight": 0.5, "values": {"electron_barrier_eV": 0.078, "hole_barrier_eV": 2.334, "work_function_of_slab_underside_eV": 3.923, "vacuum_level_change_on_adding_sheet_eV": 0.24, "rigid_work_of_separation_J_per_m2": 0.309, "spacing_between_outer_planes_A": 3.408}, "largest_force_eV_per_A": 0.004, "structure_from_learned_potential": {"cell_A": [[0.0, 6.941, 0.0], [-6.011, -3.47, 0.0], [0.0, 0.0, 31.36]], "symbols": ["In", "In", "Se", "Se", "In", "In", "Se", "Se", "In", "In", "Se", "Se", "Pb", "Pb", "Pb", "Pb", "Pb", "Pb", "Pb", "Pb", "Pb", "Pb", "Pb", "Pb", "Pb", "Pb", "Pb", "Pb"], "positions_A": [[-4.027, 5.689, 23.078], [-4.024, 5.68, 20.268], [-4.028, 8.002, 24.359], [-4.029, 7.995, 18.949], [-0.022, 5.688, 23.079], [-0.02, 5.681, 20.269], [-0.021, 8.002, 24.358], [-0.02, 7.997, 18.953], [-2.025, 9.16, 23.078], [-2.026, 9.152, 20.268], [-2.025, 11.472, 24.36], [-2.022, 11.464, 18.948], [-0.003, 3.467, 15.693], [-2.986, 1.748, 15.669], [0.012, -0.023, 15.674], [-3.02, -1.719, 15.669], [-5.009, 1.735, 12.876], [-2.004, 3.47, 12.876], [-5.009, -1.735, 12.876], [-2.004, 0.0, 12.876], [-4.007, 3.47, 9.782], [-1.002, 5.205, 9.782], [-4.007, 0.0, 9.782], [-1.002, 1.735, 9.782], [-3.005, -1.735, 7.0], [0.0, 0.0, 7.0], [-3.005, 1.735, 7.0], [0.0, 3.47, 7.0]]}, "structure_after_dft": {"cell_A": [[0.0, 6.941, 0.0], [-6.011, -3.47, 0.0], [0.0, 0.0, 31.36]], "symbols": ["In", "In", "Se", "Se", "In", "In", "Se", "Se", "In", "In", "Se", "Se", "Pb", "Pb", "Pb", "Pb", "Pb", "Pb", "Pb", "Pb", "Pb", "Pb", "Pb", "Pb", "Pb", "Pb", "Pb", "Pb"], "positions_A": [[-4.031, 5.69, 23.071], [-4.03, 5.69, 20.282], [-4.034, 8.002, 24.344], [-4.034, 8.002, 18.985], [-0.026, 5.688, 23.071], [-0.026, 5.687, 20.282], [-0.025, 8.002, 24.341], [-0.026, 8.003, 18.992], [-2.03, 9.159, 23.071], [-2.032, 9.159, 20.282], [-2.029, 11.472, 24.344], [-2.029, 11.472, 18.986], [-0.001, 3.467, 15.582], [-2.972, 1.758, 15.577], [0.001, -0.043, 15.581], [-3.041, -1.714, 15.579], [-5.009, 1.735, 12.801], [-2.004, 3.47, 12.801], [-5.009, -1.735, 12.801], [-2.004, 0.0, 12.801], [-4.007, 3.47, 9.845], [-1.002, 5.205, 9.845], [-4.007, 0.0, 9.845], [-1.002, 1.735, 9.845], [-3.005, -1.735, 7.076], [0.0, 0.0, 7.076], [-3.005, 1.735, 7.076], [0.0, 3.47, 7.076]]}}, {"contact_thickness": "5 planes", "contact_strains": [-0.0093, -0.0093], "area_A2": 41.72, "weight": 0.5, "values": {"electron_barrier_eV": 0.074, "hole_barrier_eV": 2.338, "work_function_of_slab_underside_eV": 3.659, "vacuum_level_change_on_adding_sheet_eV": 0.536, "rigid_work_of_separation_J_per_m2": 0.395, "spacing_between_outer_planes_A": 3.24}, "largest_force_eV_per_A": 0.016, "structure_from_learned_potential": {"cell_A": [[0.0, 6.941, 0.0], [-6.011, -3.47, 0.0], [0.0, 0.0, 34.144]], "symbols": ["In", "In", "Se", "Se", "In", "In", "Se", "Se", "In", "In", "Se", "Se", "Pb", "Pb", "Pb", "Pb", "Pb", "Pb", "Pb", "Pb", "Pb", "Pb", "Pb", "Pb", "Pb", "Pb", "Pb", "Pb", "Pb", "Pb", "Pb", "Pb"], "positions_A": [[-4.023, 5.666, 25.864], [-4.019, 5.66, 23.051], [-4.023, 7.979, 27.144], [-4.024, 7.974, 21.726], [-0.016, 5.665, 25.864], [-0.015, 5.66, 23.051], [-0.016, 7.979, 27.144], [-0.014, 7.976, 21.73], [-2.019, 9.136, 25.864], [-2.022, 9.13, 23.051], [-2.02, 11.449, 27.144], [-2.017, 11.442, 21.726], [0.003, 3.468, 18.524], [-2.992, 1.745, 18.506], [0.012, -0.01, 18.513], [-3.008, -1.724, 18.507], [-5.009, 1.735, 15.697], [-2.004, 3.47, 15.697], [-5.009, -1.735, 15.697], [-2.004, 0.0, 15.697], [-4.007, 3.47, 12.763], [-1.002, 5.205, 12.763], [-4.007, 0.0, 12.763], [-1.002, 1.735, 12.763], [-3.005, -1.735, 9.791], [0.0, 0.0, 9.791], [-3.005, 1.735, 9.791], [0.0, 3.47, 9.791], [-2.004, 0.0, 7.0], [-5.009, -1.735, 7.0], [-2.004, 3.47, 7.0], [-5.009, 1.735, 7.0]]}, "structure_after_dft": {"cell_A": [[0.0, 6.941, 0.0], [-6.011, -3.47, 0.0], [0.0, 0.0, 34.144]], "symbols": ["In", "In", "Se", "Se", "In", "In", "Se", "Se", "In", "In", "Se", "Se", "Pb", "Pb", "Pb", "Pb", "Pb", "Pb", "Pb", "Pb", "Pb", "Pb", "Pb", "Pb", "Pb", "Pb", "Pb", "Pb", "Pb", "Pb", "Pb", "Pb"], "positions_A": [[-4.015, 5.678, 25.781], [-4.019, 5.677, 22.99], [-4.021, 7.99, 27.053], [-4.024, 7.988, 21.678], [-0.013, 5.675, 25.779], [-0.015, 5.673, 22.988], [-0.011, 7.99, 27.048], [-0.016, 7.991, 21.689], [-2.018, 9.146, 25.78], [-2.024, 9.147, 22.989], [-2.014, 11.459, 27.054], [-2.019, 11.459, 21.679], [-0.008, 3.458, 18.453], [-2.984, 1.763, 18.436], [-0.005, -0.049, 18.436], [-3.044, -1.714, 18.443], [-5.009, 1.735, 15.666], [-2.004, 3.47, 15.666], [-5.009, -1.735, 15.666], [-2.004, 0.0, 15.666], [-4.007, 3.47, 12.808], [-1.002, 5.205, 12.808], [-4.007, 0.0, 12.808], [-1.002, 1.735, 12.808], [-3.005, -1.735, 9.904], [0.0, 0.0, 9.904], [-3.005, 1.735, 9.904], [0.0, 3.47, 9.904], [-2.004, 0.0, 7.164], [-5.009, -1.735, 7.164], [-2.004, 3.47, 7.164], [-5.009, 1.735, 7.164]]}}], "notes_on_the_results": {"notes": ["in the slab's own method the sheet's conduction edge lies at −0.07 eV from the Fermi level, so with 0.1 eV of smearing electrons enter that band and hold the Fermi level there; the electron barrier uses HSE06's edge with its spin–orbit shift, which lies at +0.15 eV from that one"]}, "run_times": ["starting structure from the learned potential PET-MAD, 2 runs (28 to 32 atoms): 17 to 19 s each on 16 vCPUs (AMD EPYC).", "r²SCAN+rVV10 relaxation in our DFT code, 2 runs (28 to 32 atoms): 118 to 223 s each on 16 vCPUs (AMD EPYC, Intel Xeon).", "r²SCAN+rVV10 single point in our DFT code, 2 runs (28 to 32 atoms): 125 to 135 s each on 16 vCPUs (Intel Xeon).", "r²SCAN+rVV10 single points on the whole and its two parts in our DFT code, 2 runs (28 to 32 atoms): 55 to 91 s each on 16 vCPUs (Intel Xeon)."]}